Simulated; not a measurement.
{"step": "iPr-amd* → CH3CH(CH3)NC(CH2)NCH(CH3)CH3* + H*", "abbreviations": {"iPr-amd": "N,N'-diisopropylacetamidinate, C8H17N2"}, "face": "η₂-CuAl(001)", "about": "Part of a network of reactions for the thermal atomic layer deposition of CuAl on itself. The slab was cut from the crystal at rev-vdW-DF2's lattice (a = 12.064, b = 4.085, c = 6.914 Å), and is 11.3 Å thick, with its lowest 70% of atoms held and Al and Cu outermost. That cell is monoclinic, with β = 124.9°. In rev-vdW-DF2 it had the lowest surface energy of 43 endings of 6 low-index faces that aren't polar, each in its smallest cell, at chemical potentials midway between those of the film's equilibria with its two neighbouring solids. In rev-vdW-DF2's tests of this slab with Cl, CO and an adatom, a finer k-mesh than the energies' moved an energy of adsorption by up to 0.02 eV (1.6%), a wider cell (where the site was the same) by 0.01 eV (1.1%), and more held layers by 0.05 eV (3.6%), where the percentages are of those energies' mean size. The film is taken to be this form of the crystal, though it may grow in another, or be amorphous.", "method": "Plane-wave PAW DFT in our DFT code. rev-vdW-DF2 made the structures and vibrations, from starts that learned potentials proposed, and r²SCAN+rVV10, optB88-vdW and RPBE are single points on those structures. optB88-vdW is close kin to rev-vdW-DF2, so their agreement shows little, and RPBE has no dispersion, so it binds large fragments too weakly. A star marks what is adsorbed. Each fragment is alone in its cell on a clean face, where a film that grows is crowded and rough. Energies are electronic, with no zero-point energy unless they say so. The slab is Al72Cu66, with its lowest 96 atoms held, in a cell of 1.48 nm² by 30 Å, with a dipole correction. Its k-mesh is 2×2 shifted for structures and 3×3 shifted for energies, which are extrapolated from a Gaussian smearing of 0.2 eV. Each energy had a search for lower electronic states. rev-vdW-DF2's also tested for a magnet, and the other methods have spin only where it found one. Wavenumbers are with the slab held still, so by the reduced mass the stretch of a bond to one of its atoms is too low, by up to about half where that atom is much the lighter. Reactants and products are each at their lowest found, and apart, from runs that aren't among those timed here. Atoms count as bonded within 1.22 times the sum of their covalent radii plus 0.1 Å, and hollows of different stacking aren't told apart.", "search": "The learned potential PET-MAD began 18 scans and 40 guesses with the bonds half made, and refined the lowest, which it also tried at 24 other places. Another learned potential climbed from 32 copies of the lowest tops. DFT tried 4 of the lowest paths, and a lower one may exist. Moves between sites and conformers are taken to be faster than the step. One calculator jumped between all these structures, which is the likely cause of any warning on its trajectory's energy.", "known_errors": ["Against 15 barriers of small molecules on Ru, Rh, Ir and NiAl, derived from measurements (three are those of functionals that match molecular beams, one of them RPBE), the mean absolute error was 0.41 eV (46% of the mean size) in rev-vdW-DF2, 0.50 (55%) in r²SCAN+rVV10, 0.35 (39%) in optB88-vdW and 0.16 (18%) in RPBE. On average rev-vdW-DF2 put the 7 from the gas 0.56 eV (77%) too low, the 5 splittings on the surface 0.29 eV (31%) too low and the 3 recombinations 0.28 eV (22%) too high. In rev-vdW-DF2, 29 differences between them of over 0.2 eV (0.87 on average) were 58% off, and 86% had the right sign. So rev-vdW-DF2 missed our pass mark (0.2 eV and 25%, with differences under 50% off and 85% right in sign). RPBE met it. Trends between faces are barely tested. No measured case had a halogen, a precursor or a large ligand, or was on Mo or a silicide.", "A random 162 steps were searched again on PET-MAD alone, about three times as hard and from another seed. In rev-vdW-DF2 its top was over 0.1 eV lower (about 14% of a typical barrier) in 24, and that much higher in 11. Only 10 of the lower ones were converged saddles that lead to the products, and those were at most 0.5 eV lower.", "As a test of the program alone, VASP made r²SCAN+rVV10 single points on the same structures for 1099 steps of smaller fragments without spin. Its barriers differed from our DFT code's by a mean 0.004 eV (0.6% of their mean size), and by at most 0.03."], "outcome": "The top is a saddle that was converged on DFT's forces, with a negative curvature along its mode. DFT relaxations from its two sides gave the structures before and after it. Those could stop at 0.05 eV/Å, so either may be a shelf and no true minimum.", "top_above_the_reactants_eV": {"rev-vdW-DF2": 1.44, "r²SCAN+rVV10": 1.56, "optB88-vdW": 1.43, "RPBE": 1.8, "range": "0.37 eV, 24% of their mean size (0.13 eV without RPBE)"}, "reaction_energy_eV": {"rev-vdW-DF2": 0.36, "r²SCAN+rVV10": 0.39, "optB88-vdW": 0.31, "RPBE": 0.72, "range": "0.41 eV, 92% of their mean size (0.08 eV without RPBE)", "signs": "agree"}, "rates": {"about": "By transition-state theory, at kT/h over the highest in free energy of the top and the two sides, with no tunnelling, diffusion or count of equivalent paths. Where two fragments meet, a constant is per site, and is to be multiplied by both coverages. The adsorbate's atoms vibrate harmonically on a rigid slab, with imaginary modes and those under 50 cm⁻¹ raised to that, which understates the entropy of what is loosely bound.", "°C": [200, 300, 400], "forward": {"rev-vdW-DF2_zero_point_change_to_the_top_eV": -0.26, "rev-vdW-DF2_prefactor_over_the_top_at_300_°C_per_s": "3.3e+12", "log10_rate_constant_per_s": {"rev-vdW-DF2": [-0.1, 2.2, 3.8], "r²SCAN+rVV10": [-1.4, 1.1, 2.9], "optB88-vdW": [0.0, 2.2, 3.8], "RPBE": [-3.9, -1.0, 1.1], "range": [3.9, 3.2, 2.7], "range_without_RPBE": [1.4, 1.1, 0.9]}}, "backward": {"rev-vdW-DF2_zero_point_change_to_the_top_eV": -0.1, "rev-vdW-DF2_prefactor_over_the_top_at_300_°C_per_s": "4.1e+13", "log10_rate_constant_per_s": {"rev-vdW-DF2": [3.2, 5.1, 6.4], "r²SCAN+rVV10": [2.2, 4.2, 5.7], "optB88-vdW": [2.7, 4.7, 6.0], "RPBE": [3.1, 5.0, 6.4], "range": [1.0, 0.9, 0.7], "range_without_RPBE": [1.0, 0.9, 0.7]}}}, "in_rev-vdW-DF2": {"apart": {"iPr-amd*": "N to 1 Al (×2)", "CH3CH(CH3)NC(CH2)NCH(CH3)CH3*": "C to 1 Al; N to 1 Al and 1 Cu; N to 1 Al", "H*": "H to 1 Al"}, "along_the_path": {"before": {"eV_against_the_top_on_the_structures_mesh": -1.42, "parting_C1–H3_Å": 1.1, "bonded": "N to 1 Al (×2)"}, "top": {"eV_against_the_top_on_the_structures_mesh": 0.0, "parting_C1–H3_Å": 1.87, "bonded": "H to 1 Cu; N to 1 Al (×2)"}, "after": {"eV_against_the_top_on_the_structures_mesh": -0.19, "parting_C1–H3_Å": 2.86, "bonded": "H to 1 Al and 1 Cu; N to 1 Al (×2)"}}, "at_the_top": {"bonds_to_the_slab_Å": {"H3–Cu(s)": [1.64], "N6–Al(s)": [1.92], "N17–Al(s)": [1.87]}, "own_bonds_Å": {"C1–C5": 1.39, "C5–N6": 1.37, "N6–C7": 1.48, "C7–C9": 1.53, "C7–C13": 1.53, "C5–N17": 1.41, "N17–C18": 1.47, "C18–C20": 1.53, "C18–C24": 1.52}, "bader_charge_e": -1.54, "bader_charges_e": {"C1": -0.09, "C5": 0.8, "N6": -1.35, "C7": 0.34, "C9": 0.03, "C13": 0.01, "N17": -1.39, "C18": 0.37, "C20": 0.02, "C24": 0.02}, "work_function_eV": {"clean": 4.1, "with_it": 3.78}, "d_band_centre_of_the_bonded_atoms_when_clean_eV": -3.42, "largest_move_of_a_slab_atom_Å": 0.54, "wavenumbers_cm-1": "407i 56 59 66 73 84 127 131 147 160 201 225 234 249 266 283 316 326 380 405 421 461 511 531 582 649 684 713 756 815 831 883 890 912 914 924 938 985 1005 1031 1097 1102 1117 1141 1148 1162 1235 1253 1285 1299 1334 1338 1346 1358 1360 1399 1416 1419 1424 1434 1436 1441 1452 1454 1506 2578 2804 2909 2922 2934 2943 2972 2990 2994 3002 3006 3009 3014 3023 3084 3177", "structure_Å": "C1 0.00 0.00 3.12; H2 0.48 0.93 3.41; H3 0.84 -0.12 1.46; H4 0.37 -0.92 3.57; C5 -1.19 0.07 2.42; N6 -1.97 -0.99 2.04; C7 -2.09 -2.24 2.82; H8 -2.79 -2.86 2.22; C9 -2.77 -1.98 4.17; H10 -2.15 -1.33 4.80; H11 -3.75 -1.51 4.03; H12 -2.91 -2.93 4.70; C13 -0.83 -3.10 3.00; H14 -0.21 -3.13 2.09; H15 -0.20 -2.77 3.83; H16 -1.13 -4.14 3.22; N17 -1.51 1.31 1.82; C18 -2.49 2.18 2.49; H19 -3.03 2.73 1.67; C20 -1.79 3.25 3.33; H21 -1.05 3.80 2.72; H22 -2.52 3.98 3.72; H23 -1.27 2.79 4.18; C24 -3.55 1.45 3.30; H25 -4.28 2.18 3.68; H26 -3.10 0.93 4.16; H27 -4.09 0.71 2.69; Cu(s) 1.42 0.40 0.02; Al(s) -2.76 -0.94 0.29; Al(s) -0.67 1.84 0.24"}}, "notes": ["Whatever has over nine atoms other than H is in a wider cell than the rest. Each energy is taken against its own cell's clean slab."], "run_times": ["a search for a fragment's poses with the learned potential PET-MAD (165 atoms): 2,025 s on 16 vCPUs (Intel Xeon).", "a search for a step's saddles with the learned potential PET-MAD (165 atoms): 3,105 s on 16 vCPUs (AMD EPYC).", "rev-vdW-DF2 search for a saddle and its ends in our DFT code, with the learned potential PET-MAD choosing the steps, 2 runs (165 atoms): 1,504 to 2,455 s each on 16 vCPUs (AMD EPYC).", "rev-vdW-DF2 relaxation of a slab in our DFT code (138 atoms): 83 s on 16 vCPUs (AMD EPYC).", "rev-vdW-DF2 single point on a slab in our DFT code, with a search for lower electronic states, 3 runs (138 to 165 atoms): 58 to 892 s each on 16 vCPUs (AMD EPYC, Intel Xeon).", "r²SCAN+rVV10 single point on a slab in our DFT code, with a search for lower electronic states, 2 runs (138 to 165 atoms): 311 to 600 s each on 16 vCPUs (AMD EPYC, Intel Xeon).", "optB88-vdW single point on a slab in our DFT code, with a search for lower electronic states, 2 runs (138 to 165 atoms): 237 to 238 s each on 16 vCPUs (Intel Xeon).", "RPBE single point on a slab in our DFT code, with a search for lower electronic states, 2 runs (138 to 165 atoms): 166 to 276 s each on 16 vCPUs (Intel Xeon).", "searches for saddles and their ends with a learned potential, and not DFT (165 atoms): 17 s on one shared H100.", "rev-vdW-DF2 force constants of an adsorbate by finite differences in our DFT code, 5 runs (165 atoms): 913 to 2,016 s each on 16 vCPUs (AMD EPYC, Intel Xeon)."]}